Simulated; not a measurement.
{"formula": "La2NiIr3Sn4", "space_group": "P-4m2", "property": "magnetic ground state among collinear orders", "method": {"name": "r²SCAN", "program": "dft", "known_error": "On metals of V to Ni other than oxides and halides in our tests, it told rightly whether a magnet has a net moment or is an antiferromagnet in 82 of 96, made strong magnets' net moments 14% too large on average, and gave moments to 13 of 22 that have no magnetic order. Its competing phases and elements may have used any of our builds. Put on one zero, their energies agreed within 0.13 meV per atom in nine of ten, but about one magnetic run in fifty ended in another state."}, "notes": ["The moments are spins alone, and a site's is that within a sphere whose radius is about 0.4 of its atom's shortest bond.", "A label such as Ir1 counts that element's sites, in the structure's order.", "Plain r²SCAN's moments in the antiferromagnetic metals that we tested were about right where the measured ones are large, but 1 to 2 μB too high where those are about 2 μB or less. Plain r²SCAN also gives moments, small or large, to many metals that have no magnetic order."], "caution": "Some of these results are doubtful; see the notes after them.", "structure": {"cell": {"a": 4.506, "c": 10.733}, "sites": [["La", "2g", 0, 0.5, 0.2483], ["Ni", "1a", 0, 0, 0], ["Ir", "1b", 0.5, 0.5, 0], ["Ir", "2g", 0, 0.5, 0.633], ["Sn", "1c", 0.5, 0.5, 0.5], ["Sn", "1d", 0, 0, 0.5], ["Sn", "2g", 0, 0.5, 0.8752]], "relaxed_in": "r²SCAN", "starting_structure": "a calculated one from the Alexandria database"}, "values": {"magnetic_order": "antiferromagnetic", "kind_of_order_is_decided_in_this_method": true, "net_moment_μB_per_formula_unit": 0.0, "site_moments_μB": {"Ni": [0.52, -0.52], "Ir1": [0.23, -0.23]}, "list_of_orders": [{"order": "no moments", "energy_meV_per_magnetic_atom": 0}, {"order": "the ground state's order (spins opposed in all of the Ni–Ni pairs at 10.67 Å)", "energy_meV_per_magnetic_atom": 3.8}]}, "ground_state": {"method": "r²SCAN", "program": "dft", "energy_above_hull_meV_per_atom": 29}, "notes_on_the_results": {"notes": ["By their coarse meshes of k-points, the list's energies can be several meV off.", "Spins are parallel out to 10.08 Å, and opposed in all of the Ni–Ni pairs at 10.73 Å and in all at 11.64 Å. The spins form alternating (001) layers, 10.7 Å apart. Only some starts reach its moments, and DFT often gives such a metal moments that the real one lacks, so this one's may not be real.", "This is the lowest state found from nine collinear starts. The list's distances and energies, per Ni, are from rougher runs with fewer k-points, on the structure relaxed from parallel spins. With the two compared states relaxed and with the full k-points, this state lies 18.0 meV per Ni below the state without moments.", "Its bands and formation energy have no values with spin–orbit coupling, since the further runs for that didn't find the crystal's magnetic state again."]}}